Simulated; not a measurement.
{"formula": "KCrF3", "space_group": "C2/m", "property": "infrared spectrum", "method": {"name": "r²SCAN+U (U = 1 eV on Cr), from the harmonic vibrations at Γ and the Born charges, with those charges from Berry phases, and with the electronic permittivity in HSE06", "program": "dft", "known_error": "In our tests of r²SCAN on 200 measured infrared and Raman lines of 41 crystals, half of the frequencies were within 1.6% and nine in ten within 7%, soft ones worst, but no intensity was compared with a measurement; none of those tests was on a magnet."}, "notes": ["In our tests HSE06's electronic permittivity was 5% below the measured one in MnO, and 7 to 25% below PBEsol+U's in four oxides.", "By symmetry, the optical modes are 6Ag + 6Bg, seen in Raman spectra alone; and 5Au + 10Bu, seen in infrared spectra alone.", "Only a few kinds of bond are examined in naming a mode's motion, so it may also stretch others.", "The lines are at their harmonic, transverse frequencies. Stability away from Γ wasn't calculated. Intensities are areas, averaged over directions and for a mole of the formula as it's written. A relative one has the largest as 100, and is null where symmetry forbids the line. Brackets give the direction of the field that is absorbed. Only the main shares of the kinetic energy are given.", "The remaining notes are on the crystal's structure and ground state.", "In our tests on five chlorides and bromides, the gap in r²SCAN with a U was up to 1.5 eV too narrow. We have tested no fluoride, whose gap may be several eV too narrow.", "r²SCAN+U can choose the wrong magnetic order, or give one to a crystal that really has none."], "caution": "Some of these results are doubtful; see the notes after them.", "values": {"infrared_active_lines": 15, "strongest_line_cm-1": 509, "its_intensity_km_per_mol": 255, "total_intensity_km_per_mol": 1105, "highest_polar_longitudinal_frequency_cm-1": 593, "lines": [{"frequency_cm-1": 45, "symmetry": "Bg", "relative_intensity": null, "raman_active": true, "kinetic_energy": "F 97%"}, {"frequency_cm-1": 54, "symmetry": "Bg", "relative_intensity": null, "raman_active": true, "kinetic_energy": "F 98%"}, {"frequency_cm-1": 105, "symmetry": "Ag", "relative_intensity": null, "raman_active": true, "kinetic_energy": "F 100%"}, {"frequency_cm-1": 109, "symmetry": "Bu (⊥ b)", "relative_intensity": 20, "raman_active": false, "kinetic_energy": "K 73%, F 16%"}, {"frequency_cm-1": 114, "symmetry": "Bg", "relative_intensity": null, "raman_active": true, "kinetic_energy": "K 96%"}, {"frequency_cm-1": 115, "symmetry": "Bu (⊥ b)", "relative_intensity": 24, "raman_active": false, "kinetic_energy": "K 72%, F 19%"}, {"frequency_cm-1": 122, "symmetry": "Bg", "relative_intensity": null, "raman_active": true, "kinetic_energy": "K 95%"}, {"frequency_cm-1": 128, "symmetry": "Ag", "relative_intensity": null, "raman_active": true, "kinetic_energy": "K 100%"}, {"frequency_cm-1": 136, "symmetry": "Au (∥ b)", "relative_intensity": 23, "raman_active": false, "kinetic_energy": "K 72%, F 17%"}, {"frequency_cm-1": 140, "symmetry": "Bu (⊥ b)", "relative_intensity": 0, "raman_active": false, "kinetic_energy": "F 88%"}, {"frequency_cm-1": 157, "symmetry": "Au (∥ b)", "relative_intensity": 0, "raman_active": false, "kinetic_energy": "F 84%"}, {"frequency_cm-1": 161, "symmetry": "Bu (⊥ b)", "relative_intensity": 0, "raman_active": false, "kinetic_energy": "F 89%"}, {"frequency_cm-1": 177, "symmetry": "Bg", "relative_intensity": null, "raman_active": true, "kinetic_energy": "F 97%"}, {"frequency_cm-1": 210, "symmetry": "Au (∥ b)", "relative_intensity": 28, "raman_active": false, "kinetic_energy": "Cr 74%, F 26%", "motion": "stretches Cr–F"}, {"frequency_cm-1": 210, "symmetry": "Bu (⊥ b)", "relative_intensity": 31, "raman_active": false, "kinetic_energy": "Cr 74%, F 26%", "motion": "stretches Cr–F"}, {"frequency_cm-1": 219, "symmetry": "Bu (⊥ b)", "relative_intensity": 20, "raman_active": false, "kinetic_energy": "F 65%, Cr 35%"}, {"frequency_cm-1": 219, "symmetry": "Bg", "relative_intensity": null, "raman_active": true, "kinetic_energy": "F 99%"}, {"frequency_cm-1": 229, "symmetry": "Bu (⊥ b)", "relative_intensity": 5, "raman_active": false, "kinetic_energy": "F 75%, Cr 25%"}, {"frequency_cm-1": 230, "symmetry": "Au (∥ b)", "relative_intensity": 9, "raman_active": false, "kinetic_energy": "F 76%, Cr 24%"}, {"frequency_cm-1": 230, "symmetry": "Ag", "relative_intensity": null, "raman_active": true, "kinetic_energy": "F 100%"}, {"frequency_cm-1": 341, "symmetry": "Bu (⊥ b)", "relative_intensity": 4, "raman_active": false, "kinetic_energy": "Cr 89%", "motion": "stretches Cr–F"}, {"frequency_cm-1": 347, "symmetry": "Ag", "relative_intensity": null, "raman_active": true, "kinetic_energy": "F 100%", "motion": "stretches Cr–F"}, {"frequency_cm-1": 381, "symmetry": "Ag", "relative_intensity": null, "raman_active": true, "kinetic_energy": "F 100%", "motion": "stretches Cr–F"}, {"frequency_cm-1": 467, "symmetry": "Au (∥ b)", "relative_intensity": 85, "raman_active": false, "kinetic_energy": "F 58%, Cr 42%", "motion": "stretches Cr–F"}, {"frequency_cm-1": 473, "symmetry": "Bu (⊥ b)", "relative_intensity": 84, "raman_active": false, "kinetic_energy": "F 58%, Cr 42%", "motion": "stretches Cr–F"}, {"frequency_cm-1": 503, "symmetry": "Ag", "relative_intensity": null, "raman_active": true, "kinetic_energy": "F 100%", "motion": "stretches Cr–F"}, {"frequency_cm-1": 509, "symmetry": "Bu (⊥ b)", "relative_intensity": 100, "raman_active": false, "kinetic_energy": "F 75%, Cr 25%", "motion": "stretches Cr–F"}]}, "structure": {"cell": {"a": 7.893, "b": 8.657, "c": 5.813, "beta": 132.88}, "sites": [["K", "4g", 0, 0.2477, 0], ["Cr", "2c", 0, 0, 0.5], ["Cr", "2d", 0, 0.5, 0.5], ["F", "4h", 0, 0.2278, 0.5], ["F", "4i", 0.2071, 0, 0.4138], ["F", "4i", 0.3127, 0, 0.0447]], "relaxed_in": "r²SCAN+U (U = 1 eV on Cr)", "starting_structure": "a measured one from the Crystallography Open Database"}, "ground_state": {"method": "r²SCAN+U", "program": "dft", "energy_above_hull_meV_per_atom": 43, "magnetic_order": "antiferromagnetic"}, "notes_on_the_results": {"notes": ["The second strongest line, at 467 cm⁻¹, is 85% as strong as the strongest, so a small error could make them change places.", "The Born charges, as means over directions and each element's atoms, are 1.20 for K, 2.20 for Cr and −1.13 for F. A line's dipole needn't follow from the mean Born charges, since their principal values run from −1.90 to −0.71 for F.", "The remaining notes are on the crystal's structure and ground state.", "The lowest calculated mixture of competing phases rests on the fitted energy of Cr, with which that metal's compounds are usually off by 0.1 eV for each of its atoms, and seldom by over 0.3. Alloys and other metal-rich compounds of Cr are left out in r²SCAN+U, and one of them might lower the mixture."]}, "run_times": {"this_property": ["r²SCAN+U finite-difference Γ-point phonons with their ground state (20 atoms, 72 k-points, spin-polarised): 3.6 min on 16 vCPUs (AMD EPYC).", "r²SCAN+U single point with Berry-phase polarisation, 19 runs (20 atoms, 100 k-points, spin-polarised): 9 to 52 s each on 16 vCPUs, summing to 11 min.", "HSE06 single point (20 atoms, 18 k-points, spin-polarised): 2.2 min on 16 vCPUs (AMD EPYC).", "HSE06 DFPT permittivity and Born charges with their ground state (20 atoms, 18 k-points, further k-points of its own for the field's response, spin-polarised): 2.6 min on 32 vCPUs (Intel Xeon).", "Together these used 6.0 vCPU-hours."]}}